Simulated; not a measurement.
{"formula": "Ca5Sn3O", "space_group": "I4/mcm", "property": "band gap", "method": {"name": "HSE06, without phonons or spin–orbit coupling", "program": "dft", "known_error": "In our tests HSE06 left no gap in two magnets that are measured to have one of about 1 eV or more."}, "notes": ["The calculation keeps the crystal's symmetry, so it could miss a gap that needs orbitals or charges to order, or atoms to pair."], "caution": "The crystal's structure or ground state is in some doubt; see the notes after the results.", "values": {"band_gap_eV": 0.0}, "structure": {"cell": {"a": 8.209, "c": 15.018}, "sites": [["Ca", "4c", 0, 0, 0], ["Ca", "16l", 0.1506, 0.6506, 0.1607], ["Sn", "4a", 0, 0, 0.25], ["Sn", "8h", 0.3753, 0.8753, 0], ["O", "4b", 0, 0.5, 0.25]], "relaxed_in": "r²SCAN", "starting_structure": "a calculated one from the Alexandria database"}, "ground_state": {"method": "r²SCAN", "program": "dft", "energy_above_hull_meV_per_atom": 85, "band_gap_eV": 0.0, "band_gap_with_spin_orbit_eV": 0.0, "magnetic_order": "ferromagnetic", "kind_of_order_is_decided_in_this_method": false}, "notes_on_the_results": {"notes": ["Neither spin has a gap at the Fermi level in HSE06.", "The remaining notes are on the crystal's structure and ground state.", "The magnetic order is undecided, since the lowest states are too close to rank with confidence. DFT often gives a metal weak moments that the real one lacks, so this one's may not be real."]}, "run_times": {"this_property": ["HSE06 single point with band energies (18 atoms, 32 k-points, bands at 8 k-points, spin-polarised): 16 min on 16 vCPUs (AMD EPYC)."]}}